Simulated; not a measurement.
{"formula": "CaMg14VO16", "space_group": "P4/mmm", "property": "magnetic ordering temperature, exchange couplings and magnons", "method": {"name": "r²SCAN linear response, with a classical Monte Carlo", "program": "The DFT code and UppASD 6.0.2", "known_error": "On insulators it came within a fifth of the measured ordering temperature for 10 of 16 in our first test, but within a quarter for only 3 of 11 in a second, where it gave 0.5 to 5 times the measured one."}, "notes": ["The spins are turned slightly, with all the electrons free to relax, and the energy is mapped on E = −Σ J e·e over pairs of unit vectors, so a positive J favours parallel spins.", "The magnons are from linear spin-wave theory without anisotropy.", "The response is on a k-mesh of 36 points, with 652 empty bands and a smearing of 0.05 eV.", "The response leaves out the U with which the crystal was relaxed.", "The Curie–Weiss temperature is much rougher than an ordering temperature, and can have the wrong sign where couplings compete.", "A coupling's neighbours are the number of such pairs that an atom of its first site has, on average.", "With the same couplings, quantum spins S would have mean-field and Curie–Weiss temperatures (S + 1)/S times as large as these classical ones.", "The remaining notes are on the crystal's structure and ground state.", "In our tests on oxides, the gap in r²SCAN with a U missed measured ones by 0.5 eV on average, and was about as often too wide as too narrow.", "r²SCAN+U can choose the wrong magnetic order, or give one to a crystal that really has none."], "caution": "Some of these results are doubtful; see the notes after them.", "structure": {"cell": {"a": 8.511, "c": 4.276}, "sites": [["Ca", "1a", 0, 0, 0], ["Mg", "2f", 0, 0.5, 0], ["Mg", "4j", 0.2529, 0.2529, 0], ["Mg", "4m", 0.2559, 0, 0.5], ["Mg", "4o", 0.2497, 0.5, 0.5], ["V", "1c", 0.5, 0.5, 0], ["O", "1b", 0, 0, 0.5], ["O", "1d", 0.5, 0.5, 0.5], ["O", "2e", 0, 0.5, 0.5], ["O", "4k", 0.2504, 0.2504, 0.5], ["O", "4l", 0.2633, 0, 0], ["O", "4n", 0.2475, 0.5, 0]], "relaxed_in": "r²SCAN+U (U = 1 eV on V)", "starting_structure": "a calculated one from the Materials Project"}, "values": {"neel_temperature_K": null, "mean_field_temperature_K": 171, "curie_weiss_temperature_K": -169, "model_keeps_the_order": true, "magnon_bandwidth_meV": 30, "fastest_magnon_speed_km_per_s": 19, "slowest_magnon_speed_km_per_s": 0.14, "mean_spins_with_what_they_induce_μB": {"V": 2.97}, "chief_couplings": [{"pair": "V–V", "distance_Å": 4.28, "neighbours": 2, "spins": "opposed", "J_meV": -21.9}, {"pair": "V–V", "distance_Å": 8.55, "neighbours": 2, "spins": "parallel", "J_meV": 0.15}]}, "ground_state": {"method": "r²SCAN+U", "program": "dft", "energy_above_hull_meV_per_atom": 43, "magnetic_order": "antiferromagnetic"}, "notes_on_the_results": {"notes": ["In this calculation it is an insulator.", "All of one atom's couplings add up to: V +44.1 meV. In such a sum each counts as positive where it favours this order. The model fades them out between 7 and 14 Å, and each sum is of the faded ones, though the chief couplings are given whole. In the model, parallel spins lie 44 meV per spin above this order, with the structure held.", "This order isn't quite stable in the model, but cooling it in UppASD finds nothing that is lower by a thousandth of its energy.", "In a classical Monte Carlo (UppASD) it orders at 5.6 K, against 171 K in mean field. Its couplings of over a twentieth of the strongest join the spins only into chains. The Monte Carlo's figure then rests on what little holds the order together, and on the shape of the sample that was simulated, so it isn't given as a value. Whether and where the real crystal orders would also depend on quantum fluctuations and on the anisotropy, which is left out.", "The remaining notes are on the crystal's structure and ground state.", "The lowest calculated mixture of competing phases rests on the fitted energy of V, with which that metal's compounds are usually off by 0.1 eV for each of its atoms, and seldom by over 0.3. Alloys and other metal-rich compounds of V are left out in r²SCAN+U, and one of them might lower the mixture."]}, "run_times": {"this_property": ["r²SCAN single point (64 atoms, 36 k-points, spin-polarised, light settings): 16 s on 16 vCPUs (Intel Xeon).", "r²SCAN single point with exchange couplings (64 atoms, 36 k-points, spin-polarised): 12 min on 32 vCPUs (Intel Xeon).", "UppASD, classical Heisenberg Monte Carlo temperature scan with the model's ground state and spin waves (2 spins and 38 couplings per cell, supercells of some thousands of spins): 26 s on 16 vCPUs (AMD EPYC).", "Together these used 6.7 vCPU-hours."]}}